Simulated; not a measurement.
{"formula": "Ca5Mg4", "space_group": "I4/mmm", "property": "optical response and colour of a metal", "method": {"name": "r²SCAN", "program": "dft", "known_error": "In our tests on 21 metals, its reflectance near 633 nm missed the measured one by 4 percentage points in the median, but by 19 to 28 in copper, TiN and AuAl₂, and in an earlier test by 38 in VN."}, "notes": ["The spectrum is that of independent particles, without local fields or spin–orbit coupling. The free electrons' damping isn't calculated, but taken as 0.1 eV. The transitions between bands are smeared by 0.1 eV, and their lifetimes, which would smooth peaks and dips, are left out.", "A reflectance is a flat surface's at normal incidence, and the colour is that of its mirror reflection in daylight. They and ε are means over polarisations. The film is free-standing and has that mean ε, and the sunlight is AM1.5G. The sphere is far smaller than the wavelength, and a value for a range is a mean over photon energy.", "The lowest plasmon is taken as the first energy at which ε₁ rises through zero with an ε₂ under 2, or under 5 if that zero is sharp. The strongest peak of energy loss can lie far higher. Over 8 eV ε₁ often grazes zero, so the plasmon can be many eV wide, and another zero could have counted. Its energy hasn't been tested against measurement."], "structure": {"cell": {"a": 10.54, "c": 5.219}, "sites": [["Ca", "2a", 0, 0, 0], ["Ca", "8h", 0.3275, 0.3275, 0], ["Mg", "8i", 0.3511, 0, 0]], "relaxed_in": "r²SCAN", "starting_structure": "a calculated one from the Alexandria database"}, "values": {"unscreened_plasma_energy_of_free_electrons_eV": 3.4, "least_unscreened_plasma_energy_over_polarisations_eV": 3.25, "polarisation_of_plasmon_and_onset": "none, as they are those of the mean ε", "lowest_plasmon_eV": 9.51, "interband_onset_eV": null, "reflectance_percent": {"450 nm": 66, "550 nm": 73, "633 nm": 75, "650 nm": 75}, "permittivity_at_633_nm": {"ε1": -12, "ε2": 8.7}, "interband_ε2": {"0.5 eV": 107, "0.75 eV": 62, "1 eV": 32, "1.25 eV": 26, "1.5 eV": 15, "2 eV": 8.2, "3 eV": 3.8, "5 eV": 2.3}, "plasmonic_quality_−ε1/ε2_at_633_nm": 1.4, "colour_CIELAB": {"L*": 88, "a*": 0, "b*": 6, "C*": 6}, "sunlight_absorbed_by_an_opaque_piece_percent": 26, "daylight_through_a_10_nm_film_percent": 45, "width_of_hyperbolic_range_eV": 0.0, "absorption_of_a_small_sphere_in_water_um2_per_um3": {"400 to 700 nm": 39, "700 to 1350 nm": 4.1}, "mean_interband_ε2_from_800_to_2500_nm": 43}, "ground_state": {"method": "r²SCAN", "program": "dft", "energy_above_hull_meV_per_atom": 77, "magnetic_order": "none"}, "notes_on_the_results": {"notes": ["The free electrons' plasma energy is 3.40 eV (3.5 across c and 3.2 along c). With the transitions between bands, the lowest plasmon lies at 9.51 eV, where the mean ε₁ rises through zero and ε₂, with the free electrons' part, is 0.16.", "The mean ε₂ of the transitions between bands is already over 1 at 0.3 eV, the lowest energy that is looked at, so no onset is given. A clear window, in which it stays under 1 just above the plasmon, is looked for only where the plasmon lies under 5 eV.", "At 633 nm, depending on the polarisation, it reflects 78% across c and 70% along c, a contrast of 8 points.", "Between 0.5 and 5 eV, a small sphere of it in water absorbs with its most prominent peak at 4.16 eV, where its cross-section for each volume is 159 μm² per μm³ and ε is −2.8 + 2.2i for the polarisation that absorbs most. The sphere's plasmon needs ε₁ near −3.5 and a small ε₂.", "The remaining notes are on the crystal's structure and ground state.", "Another structure of this formula, one from Alexandria in space group C2/m, lies 29 meV per atom below the crystal."]}, "run_times": {"this_property": ["r²SCAN single point with independent-particle optics (9 atoms, 192 k-points, 150 bands, k·p interpolation between the k-points): 2.5 min on 4 vCPUs (Intel Xeon)."]}}